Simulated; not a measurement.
{"formula": "SnGeSiO6", "space_group": "P312", "property": "second-order optical susceptibility", "method": {"name": "r²SCAN perturbation theory to third order, for the electrons at low frequency with the ions held", "program": "The DFT code, with our own scripts for the figures over directions", "known_error": "In our tests on 17 crystals with gaps over 1.5 eV in r²SCAN, a main entry was typically 15% from the one measured with infrared light and at worst 3 times it, in NaNO₂, and small entries were far rougher."}, "notes": ["The response has local fields but no excitons, and keeps r²SCAN's own gap, which is about 3.1 eV on its k-mesh, though a mesh can miss the band edges.", "d is half of χ⁽²⁾, in Voigt's notation with x along a and z along c. Symmetry, and Kleinman's at low frequency, gives the entries that aren't listed, and all change sign in the inverted crystal.", "A powder's d is Kurtz and Perry's root mean square over orientations, which ignores phase matching. The largest d is a size, without its sign.", "Miller's ratio is the powder's d over the cube of the mean linear susceptibility.", "A direction in square brackets is a lattice vector's.", "The values leave out spin–orbit coupling.", "The remaining notes are on the crystal's structure and ground state.", "The gap in r²SCAN is typically 20 to 30% too narrow, by our tests."], "values": {"powder_d_pm_per_V": 0.27, "largest_d_with_pump_and_harmonic_polarised_alike_pm_per_V": 0.39, "light_polarised_for_that_d": "along [1 −1 0]", "d_pm_per_V": {"d22": 0.39}, "refractive_indices_for_light_polarised": {"across c": 1.971, "along c": 1.938}, "miller_ratio_pm_per_V": 0.012}, "structure": {"cell": {"a": 4.762, "c": 4.398}, "sites": [["Sn", "1a", 0, 0, 0], ["Ge", "1d", "1/3", "2/3", 0.5], ["Si", "1f", "2/3", "1/3", 0.5], ["O", "6l", 0.3647, 0.0139, 0.7259]], "relaxed_in": "r²SCAN", "starting_structure": "a calculated one from the Alexandria database"}, "ground_state": {"method": "r²SCAN", "program": "dft", "energy_above_hull_meV_per_atom": 63, "magnetic_order": "none"}, "run_times": {"this_property": ["r²SCAN DFPT Raman tensors and χ⁽²⁾ with their ground state (9 atoms, 4×4×4 k-mesh, 6×6×6 k-mesh for the density and further k-points of its own for the field's response): 22 s on 16 vCPUs (AMD EPYC)."]}}